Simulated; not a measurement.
{"formula": "SrCaSi", "space_group": "Pnma", "property": "point defect", "of": {"defect": "La on Ca's site"}, "method": {"name": "DD-RSH-CAM supercell at one k-point, with the atoms held where r²SCAN left them after a search in PBEsol, and corrected for its size", "program": "VASP 6.6.1, with our DFT code for the band gap and the permittivities, and pydefect 0.10.1 for the correction", "known_error": "Seventeen donors' levels were 0.19 eV from measured ones on average, but the six deeper than 0.1 eV were 0.4 off and the worst 1.7."}, "notes": ["Charges from +1 to −1 were calculated, in a supercell of 48 atoms whose images lie 12.2 Å apart. There, at one mean-value k-point, away from Γ, VASP relaxed ten defect structures with PBEsol, and then, with r²SCAN, the best at each charge that the defect held. A relaxation stops, often at its first step in the second functional, once it is predicted to gain under 4 meV more in the first or 8 meV in the second, and that gain is counted. One that runs out of steps may have up to 50 meV left. The size correction (after Kumagai and Oba) uses a static permittivity of 23 to 26 by axis.", "Only the nearest neighbours are listed, so longer bonds may be left out.", "A shallow level's depth isn't the hybrid's own, since the model takes its mass and permittivity from the study in r²SCAN."], "caution": "Some of these results are doubtful; see the notes after them.", "values": {"host_band_gap_eV": 0.81, "stable_charges": [1, 0], "further_charges_may_be_stable": true, "transition_levels": [{"charges": "+1/0", "above_valence_band_eV": 0.81, "below_conduction_band_eV": 0.0, "kind": "shallow donor"}]}, "structure": {"cell": {"a": 8.098, "b": 4.933, "c": 9.097}, "sites": [["Sr", "4c", 0.0222, 0.25, 0.1794], ["Ca", "4c", 0.1475, 0.25, 0.5744], ["Si", "4c", 0.2681, 0.25, 0.895]], "relaxed_in": "r²SCAN", "starting_structure": "a measured one from the Crystallography Open Database"}, "ground_state": {"method": "r²SCAN", "program": "our DFT code", "energy_above_hull_meV_per_atom": 0, "magnetic_order": "none"}, "notes_on_the_results": {"notes": ["VASP then ran DD-RSH-CAM on two of the defect's structures and on the perfect cell, with the atoms held. Those are the states that were stable in r²SCAN or might become so, with any other spin that lay lowest in PBEsol but that neither of the two could hold, and the hybrid hasn't tested any other charge. The valence-band top is the perfect cell's highest level, moved by r²SCAN's step from its k-point to the true top, and the gap of 0.8 eV is DD-RSH-CAM's by our DFT code. DD-RSH-CAM's share of exact exchange falls from 100% at short range to 8% at long range, which is the inverse of the crystal's electronic permittivity, and is half way between at 0.4 Å.", "As the Fermi level rises through the gap, the defect's charge goes from +1 to 0. (+1/0) is shallow: no deeper state of its electron was found, and a hydrogen-like model with a calculated band mass of 0.28 free-electron masses binds it by under 0.01 eV. No negative state was found to be stable in the gap.", "Counting from the valence-band top, the study from r²SCAN's energies, in HSE06's gap of 0.9 eV, has (+1/0) shallow, under 0.01 eV from the conduction-band bottom by a hydrogen-like model.", "At a charge of +1, it has 4 Si at 3.03 Å, 2 Sr at 3.64 Å and 2 Ca at 3.77 Å, where Ca had 4 Si at 3.04 to 3.09 Å, 2 Sr at 3.60 Å and 2 Ca at 3.69 Å.", "Where La has a partly filled d or f shell, its levels are less sure, since its structures and spins come from semilocal functionals, and a hybrid too can misplace such a shell. At a charge of −1 the extra electrons spread widely from each of the search's usual starting structures that settled in PBEsol, whose conduction band lies too low. So four distorted starting structures were relaxed again at a k-point where that band lies 0.13 eV higher. None gave a settled structure with those electrons localised in the gap. A DX centre isn't ruled out.", "The remaining notes are on the crystal's structure and ground state.", "At its size, the gap in r²SCAN is typically 20 to 40% too narrow, by our tests, and can be under half the real one."]}, "run_times": {"this_property": ["Our DFT code, r²SCAN DFPT permittivity and Born charges with their ground state (12 atoms, 108 k-points, 500-point k-mesh for the density and further k-points of its own for the field's response): 1.8 min on 16 vCPUs (AMD EPYC).", "Our DFT code, RPA@r²SCAN dielectric matrix at one q-point with its ground state (12 atoms, 2 k-points, 1,516 empty bands, 150 eV screening cutoff): 58 s on 16 vCPUs (AMD EPYC).", "Our DFT code, DD-RSH-CAM single point (12 atoms, 54 k-points): 2.1 min on 16 vCPUs (AMD EPYC).", "Our DFT code, DD-RSH-CAM's screened stand-in single point with band energies (12 atoms, 54 k-points, bands at 3 k-points): 2.8 min on 16 vCPUs (AMD EPYC).", "Our DFT code, r²SCAN single point (12 atoms, 45 k-points): 8 s on 4 vCPUs (AMD EPYC).", "Our DFT code, HSE06 single point with band energies (12 atoms, 54 k-points, bands at 3 k-points): 2.5 min on 16 vCPUs (AMD EPYC).", "Our DFT code, r²SCAN single point with band energies (12 atoms, 54 k-points, bands at 4 k-points): 9 s on 4 vCPUs (AMD EPYC).", "Our DFT code, r²SCAN DFPT Γ-point phonons, permittivity and Born charges with their ground state (12 atoms, 108 k-points, 500-point k-mesh for the density and further k-points of its own for the field's response): 2.3 min on 16 vCPUs (AMD EPYC).", "pydefect, finite-size charge corrections, 10 runs: 2 s each on 4 vCPUs (AMD EPYC), summing to 20 s.", "Its runs, timed or not, include those on the perfect crystal, and the semilocal search for the defect's structures."]}}